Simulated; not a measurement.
{"material": "amorphous Ga₂Hf₂O₇ on GaN", "family": "amorphous insulators on GaN and silicon carbide", "design": {"channel": "GaN", "host": "Hf", "guest": "Ga", "share": 0.5, "nitrogen": 0}, "what": "one periodic stack of amorphous Ga₂Hf₂O₇ and GaN(0001), with two interfaces", "formula": "Ga140Hf20H18N120O79", "method": "Quenched from the melt with the learned potential PET-MAD, and partly relaxed in r²SCAN with the channel's inner planes held. The barriers use this stack's line-up, HSE06 edges for the channel, and dielectric-dependent PBE0 edges for the vibrating glass. The channel is two mirrored halves, whose backs are capped with hydrogen and face each other across a gap.", "check_against_measurements": {"summary": "Barriers for holes were compared with 18 photoemission values from three groups, mostly of simple oxides on GaN. A change of insulator within one group's values was 0.63 eV off, against 1.03 eV for predicting no change, but among the metal oxides alone it was hardly better than predicting no change. Barriers for electrons failed the same check (1.6 eV off, no better than no change), and oxynitrides, the interface's own dipole and the other properties are unchecked.", "properties": {"barrier for holes": {"bar": "missed, with an error in a change of 0.63 eV, where 0.5 was allowed and predicting no change gives 1.03", "least_change_taken_as_resolved": "0.65 eV"}}, "failed": {"barrier for electrons": "an error in a change of 1.63 eV, against a bar of 0.50 and 1.60 for predicting no change"}}, "known_limit": "Against 12 measured cases on GaN and SiC, ten of this method's conduction edges were within about 0.8 eV, as often high as low. MgO's was about 3 eV too low, and that of an oxide of Al and Ti 1.5 eV too high. So a change in the barrier for electrons between insulators was no better than predicting none.", "caveats": ["By our own rule, a cell is partly crystallised if its cations' strongest Bragg peak is over half a perfect crystal's. Glassy ones have 0.15 to 0.4 of it, and some lie between.", "The hybrid's gaps of these glasses can miss those of real films by about 2 eV either way. Silica's is 9.9 eV against a measured 8.9 (Afanas'ev and Stesmans, 2000), and MgO's barriers on GaN are 2.3 eV for holes and 0.1 for electrons, against a measured 1.2 and 2.8 (Supardan and colleagues, 2019)."], "against_photoemission": "This very pair wasn't compared. In the check's Ga₂O₃ on GaN, the insulator's conduction edge over the channel's valence edge is 0.38 eV below one group's measured value, and the barrier for holes is within 0.1 eV of one group's measured value. In the check's HfO₂ on GaN, the barrier for holes is 0.31 eV above the median of 2 series of measurements (whose values span 1.3 eV). This design may miss by another amount.", "quench_ps": 13.8, "partly_crystallised": false, "strongest_bragg_peak_of_the_cations": 0.253, "barriers_ev": {"electrons": 1.674, "holes": 0.769}, "r2scan_gap_at_one_k_point_ev": 2.341, "largest_force_left_ev_angstrom": 0.103, "structure_from_learned_potential": {"lattice_angstrom": [[9.567, 5.524, 0.0], [-9.567, 5.524, 0.0], [0.0, 0.0, 45.63]], "sites_fractional": [["Ga", 0.9998, 0.4972, 0.6133], ["Ga", 0.1669, 0.8261, 0.6157], ["Ga", 0.0066, 0.9972, 0.6147], ["Ga", 0.1652, 0.3267, 0.6135], ["Ga", 0.3319, 0.6546, 0.6168], ["Ga", 0.3288, 0.1618, 0.6169], ["Ga", 0.4991, 0.5, 0.6145], ["Ga", 0.6732, 0.8366, 0.6172], ["Ga", 0.4974, 0.9975, 0.6082], ["Ga", 0.6642, 0.3346, 0.615], ["Ga", 0.8313, 0.6652, 0.6152], ["Ga", 0.8345, 0.1652, 0.6119], ["N", 0.17, 0.6628, 0.6012], ["N", 0.3299, 0.9943, 0.6004], ["N", 0.167, 0.1618, 0.5997], ["N", 0.3325, 0.4953, 0.5999], ["N", 0.5, 0.829, 0.6034], ["N", 0.4966, 0.3297, 0.6016], ["N", 0.6655, 0.6688, 0.6009], ["N", 0.838, 0.9988, 0.6007], ["N", 0.6634, 0.1664, 0.6002], ["N", 0.8323, 0.4987, 0.6006], ["N", 0.0016, 0.8269, 0.6008], ["N", 0.0008, 0.332, 0.5997], ["Ga", 0.1676, 0.6666, 0.5583], ["Ga", 0.331, 0.9995, 0.5574], ["Ga", 0.1667, 0.1658, 0.5577], ["Ga", 0.3333, 0.4994, 0.5577], ["Ga", 0.5001, 0.8306, 0.5582], ["Ga", 0.499, 0.3326, 0.5586], ["Ga", 0.6666, 0.6669, 0.5583], ["Ga", 0.8344, 0.9991, 0.558], ["Ga", 0.6672, 0.1683, 0.5569], ["Ga", 0.8333, 0.5005, 0.5579], ["Ga", 0.0001, 0.8322, 0.5582], ["Ga", 0.0011, 0.3338, 0.5573], ["N", 0.0, 0.5, 0.544], ["N", 0.1667, 0.8333, 0.544], ["N", 0.0, 0.0, 0.544], ["N", 0.1667, 0.3333, 0.544], ["N", 0.3333, 0.6667, 0.544], ["N", 0.3333, 0.1667, 0.544], ["N", 0.5, 0.5, 0.544], ["N", 0.6667, 0.8333, 0.544], ["N", 0.5, 0.0, 0.544], ["N", 0.6667, 0.3333, 0.544], ["N", 0.8333, 0.6667, 0.544], ["N", 0.8333, 0.1667, 0.544], ["Ga", 0.0, 0.5, 0.5011], ["Ga", 0.1667, 0.8333, 0.5011], ["Ga", 0.0, 0.0, 0.5011], ["Ga", 0.1667, 0.3333, 0.5011], ["Ga", 0.3333, 0.6667, 0.5011], ["Ga", 0.3333, 0.1667, 0.5011], ["Ga", 0.5, 0.5, 0.5011], ["Ga", 0.6667, 0.8333, 0.5011], ["Ga", 0.5, 0.0, 0.5011], ["Ga", 0.6667, 0.3333, 0.5011], ["Ga", 0.8333, 0.6667, 0.5011], ["Ga", 0.8333, 0.1667, 0.5011], ["N", 0.1667, 0.6667, 0.487], ["N", 0.3333, 1.0, 0.487], ["N", 0.1667, 0.1667, 0.487], ["N", 0.3333, 0.5, 0.487], ["N", 0.5, 0.8333, 0.487], ["N", 0.5, 0.3333, 0.487], ["N", 0.6667, 0.6667, 0.487], ["N", 0.8333, 1.0, 0.487], ["N", 0.6667, 0.1667, 0.487], ["N", 0.8333, 0.5, 0.487], ["N", 0.0, 0.8333, 0.487], ["N", 1.0, 0.3333, 0.487], ["Ga", 0.1667, 0.6667, 0.4441], ["Ga", 0.3333, 1.0, 0.4441], ["Ga", 0.1667, 0.1667, 0.4441], ["Ga", 0.3333, 0.5, 0.4441], ["Ga", 0.5, 0.8333, 0.4441], ["Ga", 0.5, 0.3333, 0.4441], ["Ga", 0.6667, 0.6667, 0.4441], ["Ga", 0.8333, 1.0, 0.4441], ["Ga", 0.6667, 0.1667, 0.4441], ["Ga", 0.8333, 0.5, 0.4441], ["Ga", 0.0, 0.8333, 0.4441], ["Ga", 1.0, 0.3333, 0.4441], ["N", 0.0, 0.5, 0.4301], ["N", 0.1667, 0.8333, 0.4301], ["N", 0.0, 0.0, 0.4301], ["N", 0.1667, 0.3333, 0.4301], ["N", 0.3333, 0.6667, 0.4301], ["N", 0.3333, 0.1667, 0.4301], ["N", 0.5, 0.5, 0.4301], ["N", 0.6667, 0.8333, 0.4301], ["N", 0.5, 0.0, 0.4301], ["N", 0.6667, 0.3333, 0.4301], ["N", 0.8333, 0.6667, 0.4301], ["N", 0.8333, 0.1667, 0.4301], ["Ga", 0.0, 0.5, 0.3872], ["Ga", 0.1667, 0.8333, 0.3872], ["Ga", 0.0, 0.0, 0.3872], ["Ga", 0.1667, 0.3333, 0.3872], ["Ga", 0.3333, 0.6667, 0.3872], ["Ga", 0.3333, 0.1667, 0.3872], ["Ga", 0.5, 0.5, 0.3872], ["Ga", 0.6667, 0.8333, 0.3872], ["Ga", 0.5, 0.0, 0.3872], ["Ga", 0.6667, 0.3333, 0.3872], ["Ga", 0.8333, 0.6667, 0.3872], ["Ga", 0.8333, 0.1667, 0.3872], ["N", 0.1667, 0.6667, 0.3732], ["N", 0.3333, 1.0, 0.3732], ["N", 0.1667, 0.1667, 0.3732], ["N", 0.3333, 0.5, 0.3732], ["N", 0.5, 0.8333, 0.3732], ["N", 0.5, 0.3333, 0.3732], ["N", 0.6667, 0.6667, 0.3732], ["N", 0.8333, 1.0, 0.3732], ["N", 0.6667, 0.1667, 0.3732], ["N", 0.8333, 0.5, 0.3732], ["N", 0.0, 0.8333, 0.3732], ["N", 1.0, 0.3333, 0.3732], ["H", 0.3333, 1.0, 0.3508], ["H", 0.1667, 0.1667, 0.3508], ["H", 0.3333, 0.5, 0.3508], ["H", 0.5, 0.8333, 0.3508], ["H", 0.6667, 0.6667, 0.3508], ["H", 0.6667, 0.1667, 0.3508], ["H", 0.8333, 0.5, 0.3508], ["H", 0.0, 0.8333, 0.3508], ["H", 1.0, 0.3333, 0.3508], ["Ga", 0.0188, 0.5101, 0.9973], ["Ga", 0.1693, 0.8368, 0.003], ["Ga", 0.0031, 0.0012, 0.0023], ["Ga", 0.1652, 0.3329, 0.9989], ["Ga", 0.3397, 0.6669, 0.9996], ["Ga", 0.3343, 0.1667, 0.9993], ["Ga", 0.5026, 0.5012, 0.9998], ["Ga", 0.6686, 0.8322, 0.002], ["Ga", 0.4965, 0.9941, 0.0011], ["Ga", 0.6688, 0.3311, 0.9992], ["Ga", 0.8328, 0.6625, 0.9997], ["Ga", 0.8342, 0.167, 0.0011], ["N", 0.1765, 0.673, 0.0152], ["N", 0.3346, 0.0038, 0.0153], ["N", 0.1694, 0.1692, 0.0139], ["N", 0.3334, 0.4976, 0.0132], ["N", 0.5033, 0.8329, 0.0152], ["N", 0.5023, 0.3337, 0.0133], ["N", 0.6696, 0.6654, 0.0147], ["N", 0.8357, 0.0007, 0.0148], ["N", 0.6651, 0.1641, 0.0137], ["N", 0.8411, 0.4982, 0.0119], ["N", 0.9974, 0.831, 0.0145], ["N", 0.0014, 0.3363, 0.0132], ["Ga", 0.1679, 0.6668, 0.0572], ["Ga", 0.3338, 0.0011, 0.0574], ["Ga", 0.1678, 0.1678, 0.0568], ["Ga", 0.3334, 0.4998, 0.0564], ["Ga", 0.4999, 0.8331, 0.0574], ["Ga", 0.5003, 0.3334, 0.0564], ["Ga", 0.6672, 0.6662, 0.0572], ["Ga", 0.8335, 0.0001, 0.0574], ["Ga", 0.6663, 0.1664, 0.0567], ["Ga", 0.8351, 0.4996, 0.0558], ["Ga", 0.999, 0.8325, 0.0573], ["Ga", 0.0007, 0.3345, 0.0563], ["N", 0.0, 0.5, 0.0709], ["N", 0.1667, 0.8333, 0.0709], ["N", 0.0, 0.0, 0.0709], ["N", 0.1667, 0.3333, 0.0709], ["N", 0.3333, 0.6667, 0.0709], ["N", 0.3333, 0.1667, 0.0709], ["N", 0.5, 0.5, 0.0709], ["N", 0.6667, 0.8333, 0.0709], ["N", 0.5, 0.0, 0.0709], ["N", 0.6667, 0.3333, 0.0709], ["N", 0.8333, 0.6667, 0.0709], ["N", 0.8333, 0.1667, 0.0709], ["Ga", 0.0, 0.5, 0.1138], ["Ga", 0.1667, 0.8333, 0.1138], ["Ga", 0.0, 0.0, 0.1138], ["Ga", 0.1667, 0.3333, 0.1138], ["Ga", 0.3333, 0.6667, 0.1138], ["Ga", 0.3333, 0.1667, 0.1138], ["Ga", 0.5, 0.5, 0.1138], ["Ga", 0.6667, 0.8333, 0.1138], ["Ga", 0.5, 0.0, 0.1138], ["Ga", 0.6667, 0.3333, 0.1138], ["Ga", 0.8333, 0.6667, 0.1138], ["Ga", 0.8333, 0.1667, 0.1138], ["N", 0.1667, 0.6667, 0.1279], ["N", 0.3333, 1.0, 0.1279], ["N", 0.1667, 0.1667, 0.1279], ["N", 0.3333, 0.5, 0.1279], ["N", 0.5, 0.8333, 0.1279], ["N", 0.5, 0.3333, 0.1279], ["N", 0.6667, 0.6667, 0.1279], ["N", 0.8333, 1.0, 0.1279], ["N", 0.6667, 0.1667, 0.1279], ["N", 0.8333, 0.5, 0.1279], ["N", 0.0, 0.8333, 0.1279], ["N", 1.0, 0.3333, 0.1279], ["Ga", 0.1667, 0.6667, 0.1708], ["Ga", 0.3333, 1.0, 0.1708], ["Ga", 0.1667, 0.1667, 0.1708], ["Ga", 0.3333, 0.5, 0.1708], ["Ga", 0.5, 0.8333, 0.1708], ["Ga", 0.5, 0.3333, 0.1708], ["Ga", 0.6667, 0.6667, 0.1708], ["Ga", 0.8333, 1.0, 0.1708], ["Ga", 0.6667, 0.1667, 0.1708], ["Ga", 0.8333, 0.5, 0.1708], ["Ga", 0.0, 0.8333, 0.1708], ["Ga", 1.0, 0.3333, 0.1708], ["N", 0.0, 0.5, 0.1848], ["N", 0.1667, 0.8333, 0.1848], ["N", 0.0, 0.0, 0.1848], ["N", 0.1667, 0.3333, 0.1848], ["N", 0.3333, 0.6667, 0.1848], ["N", 0.3333, 0.1667, 0.1848], ["N", 0.5, 0.5, 0.1848], ["N", 0.6667, 0.8333, 0.1848], ["N", 0.5, 0.0, 0.1848], ["N", 0.6667, 0.3333, 0.1848], ["N", 0.8333, 0.6667, 0.1848], ["N", 0.8333, 0.1667, 0.1848], ["Ga", 0.0, 0.5, 0.2277], ["Ga", 0.1667, 0.8333, 0.2277], ["Ga", 0.0, 0.0, 0.2277], ["Ga", 0.1667, 0.3333, 0.2277], ["Ga", 0.3333, 0.6667, 0.2277], ["Ga", 0.3333, 0.1667, 0.2277], ["Ga", 0.5, 0.5, 0.2277], ["Ga", 0.6667, 0.8333, 0.2277], ["Ga", 0.5, 0.0, 0.2277], ["Ga", 0.6667, 0.3333, 0.2277], ["Ga", 0.8333, 0.6667, 0.2277], ["Ga", 0.8333, 0.1667, 0.2277], ["N", 0.1667, 0.6667, 0.2417], ["N", 0.3333, 1.0, 0.2417], ["N", 0.1667, 0.1667, 0.2417], ["N", 0.3333, 0.5, 0.2417], ["N", 0.5, 0.8333, 0.2417], ["N", 0.5, 0.3333, 0.2417], ["N", 0.6667, 0.6667, 0.2417], ["N", 0.8333, 1.0, 0.2417], ["N", 0.6667, 0.1667, 0.2417], ["N", 0.8333, 0.5, 0.2417], ["N", 0.0, 0.8333, 0.2417], ["N", 1.0, 0.3333, 0.2417], ["H", 0.3333, 1.0, 0.2641], ["H", 0.1667, 0.1667, 0.2641], ["H", 0.3333, 0.5, 0.2641], ["H", 0.5, 0.8333, 0.2641], ["H", 0.6667, 0.6667, 0.2641], ["H", 0.6667, 0.1667, 0.2641], ["H", 0.8333, 0.5, 0.2641], ["H", 0.0, 0.8333, 0.2641], ["H", 1.0, 0.3333, 0.2641], ["O", 0.0032, 0.5193, 0.8553], ["Hf", 0.0129, 0.2417, 0.718], ["Hf", 0.6556, 0.4841, 0.9332], ["Hf", 0.663, 0.4927, 0.7891], ["Hf", 0.4241, 0.9513, 0.722], ["O", 0.1837, 0.8116, 0.6569], ["O", 0.2617, 0.2733, 0.808], ["O", 0.5833, 0.5935, 0.9084], ["O", 0.7979, 0.9621, 0.8616], ["O", 0.105, 0.7317, 0.7566], ["O", 0.3189, 0.1244, 0.6552], ["Ga", 0.8371, 0.3479, 0.6696], ["O", 0.115, 0.5566, 0.9612], ["O", 0.1123, 0.7548, 0.8152], ["Hf", 0.3903, 0.7543, 0.871], ["Ga", 0.1803, 0.1717, 0.9383], ["Ga", 0.3866, 0.2216, 0.8282], ["O", 0.2838, 0.5173, 0.7621], ["O", 0.4677, 0.3681, 0.7622], ["Hf", 0.5652, 0.1478, 0.7865], ["O", 0.3192, 0.6549, 0.8303], ["O", 0.6825, 0.8329, 0.9614], ["O", 0.9976, 0.4944, 0.6542], ["O", 0.324, 0.1593, 0.9583], ["O", 0.9676, 0.3955, 0.9146], ["Ga", 0.9605, 0.7711, 0.8273], ["O", 0.0116, 0.1837, 0.7592], ["O", 0.3857, 0.691, 0.9597], ["O", 0.5445, 0.688, 0.8564], ["O", 0.0176, 0.8492, 0.7039], ["O", 0.2597, 0.6154, 0.9081], ["Hf", 0.0807, 0.1145, 0.7913], ["O", 0.9682, 0.3725, 0.7446], ["Ga", 0.3586, 0.4292, 0.7811], ["O", 0.2287, 0.3022, 0.9078], ["O", 0.4609, 0.3857, 0.7022], ["O", 0.6491, 0.3179, 0.9583], ["O", 0.8436, 0.8395, 0.9155], ["O", 0.7135, 0.8816, 0.6567], ["O", 0.0244, 0.5853, 0.7109], ["Ga", 0.5364, 0.6935, 0.9374], ["O", 0.7259, 0.1435, 0.7584], ["Hf", 0.9158, 0.6684, 0.7288], ["Ga", 0.9604, 0.5425, 0.8913], ["Ga", 0.1497, 0.4527, 0.9318], ["O", 0.3646, 0.0598, 0.8088], ["O", 0.737, 0.3602, 0.7744], ["O", 0.8302, 0.1403, 0.9612], ["O", 0.5654, 0.9859, 0.6933], ["Hf", 0.6373, 0.5811, 0.866], ["O", 0.8342, 0.6478, 0.9581], ["O", 0.6278, 0.8667, 0.8017], ["Hf", 0.4856, 0.1278, 0.9338], ["Hf", 0.274, 0.7729, 0.9373], ["O", 0.8209, 0.2454, 0.7023], ["O", 0.7569, 0.4543, 0.7131], ["O", 0.0281, 0.9194, 0.8003], ["Ga", 0.1241, 0.5971, 0.8252], ["O", 0.2591, 0.8199, 0.8669], ["O", 0.7442, 0.6817, 0.7078], ["O", 0.4029, 0.941, 0.7664], ["O", 0.5267, 0.8214, 0.9098], ["Ga", 0.8372, 0.9773, 0.9441], ["Hf", 0.9945, 0.8109, 0.9353], ["Ga", 0.7355, 0.2941, 0.734], ["Hf", 0.1408, 0.5636, 0.748], ["O", 0.6867, 0.364, 0.6559], ["O", 0.1716, 0.3029, 0.6527], ["O", 0.5017, 0.3019, 0.9128], ["O", 0.3097, 0.6073, 0.6567], ["O", 0.6526, 0.1318, 0.9113], ["O", 0.1108, 0.0086, 0.9095], ["O", 0.8026, 0.6686, 0.655], ["Hf", 0.1727, 0.6417, 0.6804], ["O", 0.1639, 0.4573, 0.7037], ["O", 0.452, 0.9706, 0.9618], ["O", 0.8164, 0.1835, 0.6509], ["O", 0.5283, 0.179, 0.7377], ["O", 0.2144, 0.0813, 0.7618], ["O", 0.7125, 0.1605, 0.8146], ["Ga", 0.8321, 0.2234, 0.9257], ["O", 0.8151, 0.6387, 0.7663], ["O", 0.9308, 0.1367, 0.8121], ["O", 0.5644, 0.3076, 0.8131], ["O", 0.517, 0.5562, 0.8012], ["Ga", 0.181, 0.9706, 0.675], ["O", 0.0073, 0.0023, 0.9606], ["Hf", 0.3066, 0.4189, 0.6808], ["O", 0.1498, 0.3144, 0.9579], ["Ga", 0.5039, 0.7025, 0.8166], ["O", 0.5558, 0.9443, 0.8578], ["O", 0.8827, 0.0403, 0.7005], ["O", 0.1533, 0.8305, 0.9627], ["Ga", 0.6705, 0.9811, 0.8901], ["O", 0.0519, 0.4773, 0.7933], ["Ga", 0.7372, 0.045, 0.6797], ["Hf", 0.6507, 0.5033, 0.6824], ["O", 0.7832, 0.5342, 0.8964], ["O", 0.8613, 0.0796, 0.9097], ["O", 0.1994, 0.245, 0.7115], ["Ga", 0.9381, 0.961, 0.884], ["O", 0.0694, 0.7082, 0.9133], ["O", 0.2981, 0.7424, 0.7155], ["O", 0.3317, 0.9616, 0.9136], ["O", 0.4951, 0.5026, 0.6548], ["Ga", 0.2124, 0.9493, 0.8789], ["Hf", 0.8904, 0.267, 0.7855], ["Ga", 0.364, 0.2934, 0.8877], ["O", 0.7744, 0.6264, 0.8295], ["Ga", 0.723, 0.0042, 0.828], ["O", 0.023, 0.9647, 0.654], ["Hf", 0.2104, 0.9073, 0.7826], ["Hf", 0.8578, 0.8518, 0.6815], ["O", 0.3039, 0.1338, 0.864], ["Hf", 0.36, 0.2161, 0.7301], ["O", 0.5312, 0.5302, 0.96], ["O", 0.4737, 0.4015, 0.8573], ["O", 0.0186, 0.8724, 0.8624], ["O", 0.3012, 0.0239, 0.7083]]}, "structure_after_r2scan": {"lattice_angstrom": [[9.567, 5.524, 0.0], [-9.567, 5.524, 0.0], [0.0, 0.0, 45.63]], "sites_fractional": [["Ga", 0.9991, 0.4977, 0.6138], ["Ga", 0.1665, 0.8271, 0.6161], ["Ga", 0.0059, 0.9981, 0.6149], ["Ga", 0.1653, 0.3275, 0.6135], ["Ga", 0.3308, 0.6554, 0.6171], ["Ga", 0.3284, 0.1623, 0.6171], ["Ga", 0.4984, 0.501, 0.6146], ["Ga", 0.6726, 0.8375, 0.6175], ["Ga", 0.4975, 0.9982, 0.6087], ["Ga", 0.6635, 0.3353, 0.615], ["Ga", 0.8309, 0.6663, 0.6156], ["Ga", 0.8338, 0.166, 0.6124], ["N", 0.1692, 0.6634, 0.6014], ["N", 0.3299, 0.9949, 0.6006], ["N", 0.1666, 0.1624, 0.5997], ["N", 0.332, 0.4965, 0.5999], ["N", 0.4995, 0.8294, 0.6033], ["N", 0.4961, 0.3306, 0.6017], ["N", 0.6653, 0.6697, 0.601], ["N", 0.8377, 0.0002, 0.6009], ["N", 0.6631, 0.1673, 0.6001], ["N", 0.8321, 0.4997, 0.6008], ["N", 0.0014, 0.8278, 0.601], ["N", 0.0003, 0.3326, 0.5999], ["Ga", 0.1674, 0.6667, 0.5585], ["Ga", 0.331, 0.9996, 0.5577], ["Ga", 0.1666, 0.1659, 0.5579], ["Ga", 0.3333, 0.4996, 0.5579], ["Ga", 0.5, 0.8306, 0.5584], ["Ga", 0.4988, 0.3327, 0.5587], ["Ga", 0.6667, 0.6672, 0.5585], ["Ga", 0.8344, 0.9995, 0.5582], ["Ga", 0.6671, 0.1684, 0.5571], ["Ga", 0.8333, 0.5007, 0.5582], ["Ga", 0.0, 0.8322, 0.5584], ["Ga", 0.0009, 0.3339, 0.5576], ["N", 0.0, 0.5, 0.544], ["N", 0.1667, 0.8333, 0.544], ["N", 0.0, 0.0, 0.544], ["N", 0.1667, 0.3333, 0.544], ["N", 0.3333, 0.6667, 0.544], ["N", 0.3333, 0.1667, 0.544], ["N", 0.5, 0.5, 0.544], ["N", 0.6667, 0.8333, 0.544], ["N", 0.5, 0.0, 0.544], ["N", 0.6667, 0.3333, 0.544], ["N", 0.8333, 0.6667, 0.544], ["N", 0.8333, 0.1667, 0.544], ["Ga", 0.0, 0.5, 0.5011], ["Ga", 0.1667, 0.8333, 0.5011], ["Ga", 0.0, 0.0, 0.5011], ["Ga", 0.1667, 0.3333, 0.5011], ["Ga", 0.3333, 0.6667, 0.5011], ["Ga", 0.3333, 0.1667, 0.5011], ["Ga", 0.5, 0.5, 0.5011], ["Ga", 0.6667, 0.8333, 0.5011], ["Ga", 0.5, 0.0, 0.5011], ["Ga", 0.6667, 0.3333, 0.5011], ["Ga", 0.8333, 0.6667, 0.5011], ["Ga", 0.8333, 0.1667, 0.5011], ["N", 0.1667, 0.6667, 0.487], ["N", 0.3333, 1.0, 0.487], ["N", 0.1667, 0.1667, 0.487], ["N", 0.3333, 0.5, 0.487], ["N", 0.5, 0.8333, 0.487], ["N", 0.5, 0.3333, 0.487], ["N", 0.6667, 0.6667, 0.487], ["N", 0.8333, 1.0, 0.487], ["N", 0.6667, 0.1667, 0.487], ["N", 0.8333, 0.5, 0.487], ["N", 0.0, 0.8333, 0.487], ["N", 1.0, 0.3333, 0.487], ["Ga", 0.1667, 0.6667, 0.4441], ["Ga", 0.3333, 1.0, 0.4441], ["Ga", 0.1667, 0.1667, 0.4441], ["Ga", 0.3333, 0.5, 0.4441], ["Ga", 0.5, 0.8333, 0.4441], ["Ga", 0.5, 0.3333, 0.4441], ["Ga", 0.6667, 0.6667, 0.4441], ["Ga", 0.8333, 1.0, 0.4441], ["Ga", 0.6667, 0.1667, 0.4441], ["Ga", 0.8333, 0.5, 0.4441], ["Ga", 0.0, 0.8333, 0.4441], ["Ga", 1.0, 0.3333, 0.4441], ["N", 0.0, 0.5, 0.4301], ["N", 0.1667, 0.8333, 0.4301], ["N", 0.0, 0.0, 0.4301], ["N", 0.1667, 0.3333, 0.4301], ["N", 0.3333, 0.6667, 0.4301], ["N", 0.3333, 0.1667, 0.4301], ["N", 0.5, 0.5, 0.4301], ["N", 0.6667, 0.8333, 0.4301], ["N", 0.5, 0.0, 0.4301], ["N", 0.6667, 0.3333, 0.4301], ["N", 0.8333, 0.6667, 0.4301], ["N", 0.8333, 0.1667, 0.4301], ["Ga", 0.0, 0.5, 0.3872], ["Ga", 0.1667, 0.8333, 0.3872], ["Ga", 0.0, 0.0, 0.3872], ["Ga", 0.1667, 0.3333, 0.3872], ["Ga", 0.3333, 0.6667, 0.3872], ["Ga", 0.3333, 0.1667, 0.3872], ["Ga", 0.5, 0.5, 0.3872], ["Ga", 0.6667, 0.8333, 0.3872], ["Ga", 0.5, 0.0, 0.3872], ["Ga", 0.6667, 0.3333, 0.3872], ["Ga", 0.8333, 0.6667, 0.3872], ["Ga", 0.8333, 0.1667, 0.3872], ["N", 0.1667, 0.6667, 0.3732], ["N", 0.3333, 1.0, 0.3732], ["N", 0.1667, 0.1667, 0.3732], ["N", 0.3333, 0.5, 0.3732], ["N", 0.5, 0.8333, 0.3732], ["N", 0.5, 0.3333, 0.3732], ["N", 0.6667, 0.6667, 0.3732], ["N", 0.8333, 1.0, 0.3732], ["N", 0.6667, 0.1667, 0.3732], ["N", 0.8333, 0.5, 0.3732], ["N", 0.0, 0.8333, 0.3732], ["N", 1.0, 0.3333, 0.3732], ["H", 0.3333, 1.0, 0.3508], ["H", 0.1667, 0.1667, 0.3508], ["H", 0.3333, 0.5, 0.3508], ["H", 0.5, 0.8333, 0.3508], ["H", 0.6667, 0.6667, 0.3508], ["H", 0.6667, 0.1667, 0.3508], ["H", 0.8333, 0.5, 0.3508], ["H", 0.0, 0.8333, 0.3508], ["H", 1.0, 0.3333, 0.3508], ["Ga", 0.0184, 0.5104, 0.9966], ["Ga", 0.1681, 0.8376, 0.0029], ["Ga", 0.001, 0.0017, 0.0024], ["Ga", 0.1636, 0.3331, 0.9991], ["Ga", 0.3387, 0.6681, 0.9995], ["Ga", 0.3324, 0.1676, 0.9993], ["Ga", 0.501, 0.5022, 0.9999], ["Ga", 0.6672, 0.8329, 0.002], ["Ga", 0.4955, 0.9955, 0.0006], ["Ga", 0.6675, 0.3322, 0.9991], ["Ga", 0.8318, 0.6632, 0.9998], ["Ga", 0.8329, 0.1682, 0.0012], ["N", 0.1755, 0.6737, 0.0148], ["N", 0.3335, 0.0047, 0.0152], ["N", 0.1677, 0.1694, 0.0141], ["N", 0.332, 0.4985, 0.0133], ["N", 0.5022, 0.834, 0.0151], ["N", 0.5011, 0.3347, 0.0133], ["N", 0.6688, 0.6663, 0.0148], ["N", 0.8342, 0.0015, 0.0149], ["N", 0.6638, 0.1653, 0.0137], ["N", 0.8407, 0.4991, 0.0118], ["N", 0.9965, 0.8317, 0.0146], ["N", 0.0004, 0.3372, 0.0134], ["Ga", 0.1677, 0.6669, 0.057], ["Ga", 0.3336, 0.0012, 0.0573], ["Ga", 0.1677, 0.1679, 0.0569], ["Ga", 0.3331, 0.4999, 0.0564], ["Ga", 0.4997, 0.8334, 0.0572], ["Ga", 0.5, 0.3334, 0.0563], ["Ga", 0.6671, 0.6664, 0.0572], ["Ga", 0.8332, 0.0002, 0.0574], ["Ga", 0.6658, 0.1665, 0.0566], ["Ga", 0.8351, 0.4996, 0.0557], ["Ga", 0.9989, 0.8326, 0.0573], ["Ga", 0.0005, 0.3348, 0.0563], ["N", 0.0, 0.5, 0.0709], ["N", 0.1667, 0.8333, 0.0709], ["N", 0.0, 0.0, 0.0709], ["N", 0.1667, 0.3333, 0.0709], ["N", 0.3333, 0.6667, 0.0709], ["N", 0.3333, 0.1667, 0.0709], ["N", 0.5, 0.5, 0.0709], ["N", 0.6667, 0.8333, 0.0709], ["N", 0.5, 0.0, 0.0709], ["N", 0.6667, 0.3333, 0.0709], ["N", 0.8333, 0.6667, 0.0709], ["N", 0.8333, 0.1667, 0.0709], ["Ga", 0.0, 0.5, 0.1138], ["Ga", 0.1667, 0.8333, 0.1138], ["Ga", 0.0, 0.0, 0.1138], ["Ga", 0.1667, 0.3333, 0.1138], ["Ga", 0.3333, 0.6667, 0.1138], ["Ga", 0.3333, 0.1667, 0.1138], ["Ga", 0.5, 0.5, 0.1138], ["Ga", 0.6667, 0.8333, 0.1138], ["Ga", 0.5, 0.0, 0.1138], ["Ga", 0.6667, 0.3333, 0.1138], ["Ga", 0.8333, 0.6667, 0.1138], ["Ga", 0.8333, 0.1667, 0.1138], ["N", 0.1667, 0.6667, 0.1279], ["N", 0.3333, 1.0, 0.1279], ["N", 0.1667, 0.1667, 0.1279], ["N", 0.3333, 0.5, 0.1279], ["N", 0.5, 0.8333, 0.1279], ["N", 0.5, 0.3333, 0.1279], ["N", 0.6667, 0.6667, 0.1279], ["N", 0.8333, 1.0, 0.1279], ["N", 0.6667, 0.1667, 0.1279], ["N", 0.8333, 0.5, 0.1279], ["N", 0.0, 0.8333, 0.1279], ["N", 1.0, 0.3333, 0.1279], ["Ga", 0.1667, 0.6667, 0.1708], ["Ga", 0.3333, 1.0, 0.1708], ["Ga", 0.1667, 0.1667, 0.1708], ["Ga", 0.3333, 0.5, 0.1708], ["Ga", 0.5, 0.8333, 0.1708], ["Ga", 0.5, 0.3333, 0.1708], ["Ga", 0.6667, 0.6667, 0.1708], ["Ga", 0.8333, 1.0, 0.1708], ["Ga", 0.6667, 0.1667, 0.1708], ["Ga", 0.8333, 0.5, 0.1708], ["Ga", 0.0, 0.8333, 0.1708], ["Ga", 1.0, 0.3333, 0.1708], ["N", 0.0, 0.5, 0.1848], ["N", 0.1667, 0.8333, 0.1848], ["N", 0.0, 0.0, 0.1848], ["N", 0.1667, 0.3333, 0.1848], ["N", 0.3333, 0.6667, 0.1848], ["N", 0.3333, 0.1667, 0.1848], ["N", 0.5, 0.5, 0.1848], ["N", 0.6667, 0.8333, 0.1848], ["N", 0.5, 0.0, 0.1848], ["N", 0.6667, 0.3333, 0.1848], ["N", 0.8333, 0.6667, 0.1848], ["N", 0.8333, 0.1667, 0.1848], ["Ga", 0.0, 0.5, 0.2277], ["Ga", 0.1667, 0.8333, 0.2277], ["Ga", 0.0, 0.0, 0.2277], ["Ga", 0.1667, 0.3333, 0.2277], ["Ga", 0.3333, 0.6667, 0.2277], ["Ga", 0.3333, 0.1667, 0.2277], ["Ga", 0.5, 0.5, 0.2277], ["Ga", 0.6667, 0.8333, 0.2277], ["Ga", 0.5, 0.0, 0.2277], ["Ga", 0.6667, 0.3333, 0.2277], ["Ga", 0.8333, 0.6667, 0.2277], ["Ga", 0.8333, 0.1667, 0.2277], ["N", 0.1667, 0.6667, 0.2417], ["N", 0.3333, 1.0, 0.2417], ["N", 0.1667, 0.1667, 0.2417], ["N", 0.3333, 0.5, 0.2417], ["N", 0.5, 0.8333, 0.2417], ["N", 0.5, 0.3333, 0.2417], ["N", 0.6667, 0.6667, 0.2417], ["N", 0.8333, 1.0, 0.2417], ["N", 0.6667, 0.1667, 0.2417], ["N", 0.8333, 0.5, 0.2417], ["N", 0.0, 0.8333, 0.2417], ["N", 1.0, 0.3333, 0.2417], ["H", 0.3333, 1.0, 0.2641], ["H", 0.1667, 0.1667, 0.2641], ["H", 0.3333, 0.5, 0.2641], ["H", 0.5, 0.8333, 0.2641], ["H", 0.6667, 0.6667, 0.2641], ["H", 0.6667, 0.1667, 0.2641], ["H", 0.8333, 0.5, 0.2641], ["H", 0.0, 0.8333, 0.2641], ["H", 1.0, 0.3333, 0.2641], ["O", 0.997, 0.5249, 0.8554], ["Hf", 0.0095, 0.2463, 0.7186], ["Hf", 0.6492, 0.4857, 0.9336], ["Hf", 0.6588, 0.4969, 0.7895], ["Hf", 0.4212, 0.9557, 0.7227], ["O", 0.1798, 0.8124, 0.6572], ["O", 0.256, 0.2771, 0.8084], ["O", 0.5774, 0.5957, 0.9086], ["O", 0.7972, 0.9669, 0.8618], ["O", 0.1006, 0.7367, 0.7569], ["O", 0.3136, 0.1247, 0.6553], ["Ga", 0.8329, 0.3527, 0.6704], ["O", 0.1092, 0.5536, 0.9601], ["O", 0.109, 0.7575, 0.8155], ["Hf", 0.3886, 0.759, 0.8706], ["Ga", 0.1743, 0.1747, 0.9385], ["Ga", 0.3821, 0.2272, 0.829], ["O", 0.2782, 0.5197, 0.7622], ["O", 0.4609, 0.3701, 0.7622], ["Hf", 0.5602, 0.152, 0.7871], ["O", 0.3159, 0.6586, 0.8303], ["O", 0.6767, 0.834, 0.9615], ["O", 0.9946, 0.4965, 0.6546], ["O", 0.318, 0.1605, 0.9584], ["O", 0.9638, 0.3948, 0.9137], ["Ga", 0.9568, 0.7722, 0.8279], ["O", 0.0087, 0.1889, 0.7598], ["O", 0.3804, 0.6934, 0.9595], ["O", 0.5416, 0.6908, 0.8562], ["O", 0.0133, 0.8522, 0.7041], ["O", 0.2565, 0.6181, 0.9077], ["Hf", 0.076, 0.1171, 0.7918], ["O", 0.9636, 0.3768, 0.7449], ["Ga", 0.3532, 0.4323, 0.7815], ["O", 0.2233, 0.3133, 0.9086], ["O", 0.457, 0.388, 0.7023], ["O", 0.6449, 0.3204, 0.9583], ["O", 0.8381, 0.8399, 0.9155], ["O", 0.7102, 0.8853, 0.6568], ["O", 0.0209, 0.5889, 0.7113], ["Ga", 0.5308, 0.6962, 0.9373], ["O", 0.7214, 0.1468, 0.7586], ["Hf", 0.9118, 0.6717, 0.7291], ["Ga", 0.9535, 0.5425, 0.8918], ["Ga", 0.1479, 0.4498, 0.9304], ["O", 0.3588, 0.065, 0.8096], ["O", 0.7297, 0.3629, 0.7742], ["O", 0.8238, 0.1414, 0.9615], ["O", 0.5607, 0.9889, 0.6934], ["Hf", 0.6323, 0.5832, 0.8662], ["O", 0.8292, 0.65, 0.9583], ["O", 0.6264, 0.8712, 0.8017], ["Hf", 0.4798, 0.1296, 0.9334], ["Hf", 0.267, 0.7727, 0.9368], ["O", 0.8167, 0.2474, 0.7025], ["O", 0.7544, 0.456, 0.7126], ["O", 0.0244, 0.923, 0.8014], ["Ga", 0.1204, 0.6, 0.8257], ["O", 0.2576, 0.8244, 0.8672], ["O", 0.7403, 0.6848, 0.7079], ["O", 0.3986, 0.9469, 0.767], ["O", 0.5234, 0.8253, 0.9098], ["Ga", 0.8311, 0.9782, 0.9442], ["Hf", 0.9885, 0.8124, 0.9355], ["Ga", 0.7301, 0.2963, 0.7343], ["Hf", 0.1358, 0.5677, 0.7489], ["O", 0.6832, 0.3677, 0.6557], ["O", 0.1711, 0.3068, 0.6526], ["O", 0.4925, 0.3045, 0.9131], ["O", 0.3065, 0.61, 0.6568], ["O", 0.6474, 0.1359, 0.911], ["O", 0.1047, 0.0161, 0.9099], ["O", 0.8001, 0.6719, 0.6551], ["Hf", 0.1698, 0.6438, 0.6811], ["O", 0.1592, 0.4597, 0.7037], ["O", 0.4494, 0.9746, 0.9616], ["O", 0.8099, 0.1868, 0.651], ["O", 0.5234, 0.1823, 0.7375], ["O", 0.2074, 0.0833, 0.762], ["O", 0.7081, 0.1644, 0.8147], ["Ga", 0.8264, 0.2254, 0.926], ["O", 0.8102, 0.6415, 0.7664], ["O", 0.923, 0.1358, 0.8123], ["O", 0.5592, 0.312, 0.8133], ["O", 0.5134, 0.5613, 0.8007], ["Ga", 0.1761, 0.9716, 0.6755], ["O", 0.9998, 0.001, 0.961], ["Hf", 0.3032, 0.4215, 0.681], ["O", 0.1424, 0.3118, 0.9586], ["Ga", 0.5019, 0.7078, 0.8165], ["O", 0.5544, 0.9482, 0.8576], ["O", 0.8802, 0.045, 0.7006], ["O", 0.1478, 0.8301, 0.9627], ["Ga", 0.6677, 0.985, 0.8901], ["O", 0.0464, 0.4804, 0.7939], ["Ga", 0.734, 0.0505, 0.6805], ["Hf", 0.6468, 0.5064, 0.6826], ["O", 0.7767, 0.5355, 0.8969], ["O", 0.8553, 0.0818, 0.9102], ["O", 0.1948, 0.2477, 0.7115], ["Ga", 0.934, 0.9621, 0.8843], ["O", 0.0628, 0.71, 0.9132], ["O", 0.294, 0.7465, 0.716], ["O", 0.3238, 0.9649, 0.9138], ["O", 0.4922, 0.5054, 0.6547], ["Ga", 0.2087, 0.9526, 0.8789], ["Hf", 0.8855, 0.2692, 0.7858], ["Ga", 0.3558, 0.2986, 0.8881], ["O", 0.7694, 0.6288, 0.83], ["Ga", 0.724, 0.0093, 0.8278], ["O", 0.0188, 0.9667, 0.6542], ["Hf", 0.206, 0.9119, 0.7833], ["Hf", 0.8537, 0.8555, 0.6818], ["O", 0.2945, 0.1383, 0.8645], ["Hf", 0.3543, 0.2187, 0.7304], ["O", 0.5256, 0.5318, 0.9602], ["O", 0.4665, 0.4041, 0.8575], ["O", 0.015, 0.8728, 0.8632], ["O", 0.2966, 0.0256, 0.7086]]}, "definitions": "The barrier for holes is the channel's valence edge less the insulator's, and that for electrons is the insulator's conduction edge less the channel's. By our own rule, the glass's valence edge passes over one filled level for every 20 anions, which in oxides usually puts it 0.2 to 0.7 eV under the highest, and with nitrogen can put it further. Its conduction edge passes over up to as many empty levels that are spread over fewer than ten atoms.", "run_times": ["r²SCAN and HSE06 on the channel's crystal (4 atoms): 11 s on 16 vCPUs (Intel Xeon).", "melt, quench and vibrations of the glass with PET-MAD, 6 runs (110 atoms): 1,076 to 1,685 s each on 4 vCPUs (Intel Xeon).", "r²SCAN relaxation of the glass in the DFT code, 6 runs (110 atoms): 216 to 539 s each on 16 vCPUs (AMD EPYC).", "levels of the glass in the DFT code, once with HSE06 and twice with dielectric-dependent PBE0, 6 runs (110 atoms): 463 to 854 s each on 16 vCPUs (AMD EPYC, Intel Xeon).", "melt and quench of the insulator on the channel with PET-MAD, 10 runs (287 atoms): 1,019 to 2,301 s each on 16 vCPUs (AMD EPYC).", "r²SCAN relaxation of the stack in the DFT code, 10 runs (377 atoms): 368 to 725 s each on 16 vCPUs (AMD EPYC, Intel Xeon)."]}